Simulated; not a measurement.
{"formula": "Sc3Ni2PdGa3", "space_group": "P-62m", "property": "optical response and colour of a metal", "method": {"name": "r²SCAN", "program": "dft", "known_error": "In our tests on 21 metals, its reflectance near 633 nm missed the measured one by 4 percentage points in the median, but by 19 to 28 in copper, TiN and AuAl₂, and in an earlier test by 38 in VN."}, "notes": ["The spectrum is that of independent particles, without local fields or spin–orbit coupling. The free electrons' damping isn't calculated, but taken as 0.1 eV. The transitions between bands are smeared by 0.1 eV, and their lifetimes, which would smooth peaks and dips, are left out.", "A reflectance is a flat surface's at normal incidence, and the colour is that of its mirror reflection in daylight. They and ε are means over polarisations. The film is free-standing and has that mean ε, and the sunlight is AM1.5G. The sphere is far smaller than the wavelength, and a value for a range is a mean over photon energy.", "The lowest plasmon is taken as the first energy at which ε₁ rises through zero with an ε₂ under 2, or under 5 if that zero is sharp. The strongest peak of energy loss can lie far higher. Over 8 eV ε₁ often grazes zero, so the plasmon can be many eV wide, and another zero could have counted. Its energy hasn't been tested against measurement."], "values": {"unscreened_plasma_energy_of_free_electrons_eV": 3.93, "least_unscreened_plasma_energy_over_polarisations_eV": 2.99, "polarisation_of_plasmon_and_onset": "along c", "lowest_plasmon_eV": 13.05, "interband_onset_eV": null, "reflectance_percent": {"450 nm": 50, "550 nm": 58, "633 nm": 50, "650 nm": 50}, "permittivity_at_633_nm": {"ε1": 8.5, "ε2": 23}, "interband_ε2": {"0.5 eV": 26, "0.75 eV": 36, "1 eV": 29, "1.25 eV": 21, "1.5 eV": 17, "2 eV": 23, "3 eV": 14, "5 eV": 7.8}, "colour_CIELAB": {"L*": 79, "a*": -7, "b*": 5, "C*": 9}, "sunlight_absorbed_by_an_opaque_piece_percent": 45, "daylight_through_a_10_nm_film_percent": 18, "width_of_hyperbolic_range_eV": 0.0, "absorption_of_a_small_sphere_in_water_um2_per_um3": {"400 to 700 nm": 14, "700 to 1350 nm": 5.8}, "mean_interband_ε2_from_800_to_2500_nm": 27}, "structure": {"cell": {"a": 7.049, "c": 3.349}, "sites": [["Sc", "3f", 0.4019, 0, 0], ["Ni", "2d", "1/3", "2/3", 0.5], ["Pd", "1a", 0, 0, 0], ["Ga", "3g", 0.7188, 0, 0.5]], "relaxed_in": "r²SCAN", "starting_structure": "a calculated one from the Open Quantum Materials Database"}, "ground_state": {"method": "r²SCAN", "program": "dft", "energy_above_hull_meV_per_atom": 18, "magnetic_order": "none"}, "notes_on_the_results": {"notes": ["The free electrons' plasma energy is 3.93 eV (3.0 across c and 5.3 along c). The plasmon is given for light polarised along c, where the crystal conducts best. That polarisation's ε₁ first rises through zero at 1.83 eV, but with an ε₂ of 12 that is too damped to count as a plasmon. The lowest zero that is sharp, or has little loss, is the plasmon at 13.05 eV.", "Up to 8 eV, the mean ε₂ of the transitions between bands has local peaks of 36 at 0.8 eV and 27 at 2.2 eV. For light polarised along c, the ε₂ of the transitions between bands is already over 1 at 0.3 eV, the lowest energy that is looked at, so no onset is given. A clear window, in which it stays under 1 just above the plasmon, is looked for only where the plasmon lies under 5 eV.", "At 633 nm, by axis, ε is 11 + 28i across c and 3.3 + 12i along c. Depending on the polarisation, it reflects 55% across c and 42% along c, a contrast of 13 points.", "The absorption of a small sphere of it in water has no strong, clear peak between 0.5 and 5 eV, but rises to 65 μm² per μm³ by 5 eV. The sphere's plasmon needs ε₁ near −3.5 and a small ε₂.", "From 1.19 eV to 1.82 eV, ε₁ is negative for one polarisation and positive for another, and that is the widest of several such stretches. But to count as hyperbolic it has to be larger in size than ε₂ in both, and no such range is 0.05 eV wide. Within that stretch it comes nearest at 1.37 eV, where ε is 5.2 + 17i across c and −6.2 + 22i along c."]}, "run_times": {"this_property": ["r²SCAN single point with independent-particle optics (9 atoms, 468 k-points, 140 bands, k·p interpolation between the k-points): 1.9 min on 4 vCPUs (AMD EPYC)."]}}